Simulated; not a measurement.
{"formula": "SrGeS2", "space_group": "Pmc2_1", "property": "band gap", "method": {"name": "HSE06, without phonons or spin–orbit coupling, but for the values that name the coupling", "program": "dft", "known_error": "In our tests on 150 semiconductors to which it gave 1 to 4 eV, HSE06 missed the measured gap by 0.3 eV on average, and was up to about 1 eV too narrow in ionic ones."}, "notes": ["HSE06's band edges were sought on its k-mesh, at points where the ground state's bands lie at or near their edges, and where its own levels pointed to a narrower gap. So a place that symmetry doesn't fix is usually taken from those bands, and is only rough.", "Coordinates of k are in the reciprocal axes of the conventional cell."], "values": {"band_gap_eV": 1.36, "gap_type": "indirect", "valence_top_at": "near k = (0.08, 0.5, 0)", "conduction_bottom_at": "zone-boundary point k = (0, 0.5, 0)", "least_direct_gap_eV": 1.39, "least_direct_gap_at": "zone-boundary point k = (0, 0.5, 0)", "band_gap_with_spin_orbit_eV": 1.35}, "structure": {"cell": {"a": 4.06, "b": 4.169, "c": 11.109}, "sites": [["Sr", "2a", 0, 0.1999, 0], ["Ge", "2b", 0.5, 0.3764, 0.2337], ["S", "2a", 0, 0.2718, 0.7201], ["S", "2b", 0.5, 0.3023, 0.4368]], "relaxed_in": "r²SCAN", "starting_structure": "a calculated one from the Open Quantum Materials Database"}, "ground_state": {"method": "r²SCAN", "program": "dft", "energy_above_hull_meV_per_atom": 68, "band_gap_eV": 1.08, "magnetic_order": "none"}, "notes_on_the_results": {"notes": ["At their nearest, the two edges' k-points lie 0.13 Å⁻¹ apart.", "The gap with spin–orbit coupling is HSE06's, less the 0.01 eV that the coupling takes from the gap in r²SCAN on this structure."]}, "run_times": {"this_property": ["HSE06 single point with band energies (8 atoms, 96 k-points, bands at 2 k-points): 21 s on 16 vCPUs (AMD EPYC).", "r²SCAN+SOC single point with band energies (8 atoms, 50 k-points, with a search for the band edges over many further k-points): 40 s on 16 vCPUs (AMD EPYC).", "Together these used 16 vCPU-minutes.", "Of these, the runs added for a study of the band edges with spin–orbit coupling (methods run: r²SCAN+SOC) used 11 vCPU-minutes.", "A calculation may also rest on runs that weren't added for it."]}}